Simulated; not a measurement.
{"formula": "PrNi2P2", "space_group": "I4/mmm", "property": "surface energy and work function", "of": {"face": "(1 0 3)", "termination": "Ni, with P at 0.36 Å beneath it as cut"}, "method": {"name": "r²SCAN on a slab", "program": "our DFT code", "known_error": "In our r²SCAN tests, work functions were 0.2 eV too low on average and up to 0.7 (37 faces of 16 crystals), and five elements' mean surface energies within 21% of measurement; compounds' are untested."}, "notes": ["The slab has no spin, so any moment that Ni would take up at the face is left out.", "The surface stress is rough: in our test on one face of a metal, it went from 0.8 to 1.9 N/m with the mesh and the thickness.", "The slab is bare and stoichiometric. A learned potential (PET-OMat) chose its cut and starting positions, from which r²SCAN relaxed it. A reconstruction may have been missed, and no other thickness was tried.", "The remaining notes are on the crystal's structure and ground state.", "Pr is calculated as trivalent, with its 4f electrons held in the core, so their moment and levels are left out. Its PAW file is pslibrary's, regenerated with an added f projector that was set by agreement with VASP."], "values": {"surface_energy_J_per_m2": 0.95, "work_function_eV": 3.68, "tensile_surface_stress_averaged_over_directions_N_per_m": 1.2, "outer_atoms_move_out_from_slab_middle_A": {"Ni": -0.34}}, "structure": {"cell": {"a": 3.961, "c": 9.574}, "sites": [["Pr", "2a", 0, 0, 0], ["Ni", "4d", 0, 0.5, 0.25], ["P", "4e", 0, 0, 0.3682]], "relaxed_in": "r²SCAN", "starting_structure": "a calculated one from the Materials Project", "slab": {"atoms": 30, "thickness_A": 14.9, "surface_cell": {"a": 3.96, "b": 7.88, "gamma": 104.6}}}, "ground_state": {"method": "r²SCAN", "program": "our DFT code", "energy_above_hull_meV_per_atom": 1, "magnetic_order_without_4f_moments": "none"}, "notes_on_the_results": {"notes": ["The cut breaks 19.9 Pr–Ni (3.11 Å), 13.2 Pr–P (3.07 Å), 6.6 Ni–Ni (2.80 Å), 6.6 Ni–P (2.28 Å) and 3.3 P–P (2.52 Å) bonds per nm², for the two new faces together."]}, "run_times": {"this_property": ["The learned potential PET-OMat, first guess at the structure, which DFT may not use (5 atoms): 8 s on 4 vCPUs (Intel Xeon).", "The learned potential PET-OMat, screening and relaxations of candidate slabs, 3 runs (at most 112 atoms): from 26 s (1 face) to 2.2 min (12 faces) on 16 vCPUs, summing to 3.1 min.", "Our DFT code, r²SCAN relaxation in a fixed cell, 3 runs (cell with vacuum): from 27 s (20 atoms, 100 k-points, 5 steps) to 80 s (30 atoms, 50 k-points, 6 steps) on 16 vCPUs (AMD EPYC), summing to 2.4 min.", "Our DFT code, r²SCAN single point, 4 runs: from 18 s (10 atoms, 1,372 k-points) to 60 s (30 atoms, 98 k-points, cell with vacuum) on 16 vCPUs (AMD EPYC), summing to 2.7 min.", "Our DFT code, r²SCAN single point, 2 runs (5 atoms): 36 s (3,528 k-points) and 49 s (2,646 k-points) on 4 vCPUs (AMD EPYC).", "Together these used 2.3 vCPU-hours.", "These runs were for 3 cuts of its faces together."]}}